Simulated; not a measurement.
{"formula": "Rh2AuSn4", "space_group": "R-3m", "property": "optical response and colour of a metal", "method": {"name": "r²SCAN", "program": "dft", "known_error": "In our tests on 21 metals, its reflectance near 633 nm missed the measured one by 4 percentage points in the median, but by 19 to 28 in copper, TiN and AuAl₂, and in an earlier test by 38 in VN."}, "notes": ["The spectrum is that of independent particles, without local fields or spin–orbit coupling. The free electrons' damping isn't calculated, but taken as 0.1 eV. The transitions between bands are smeared by 0.1 eV, and their lifetimes, which would smooth peaks and dips, are left out.", "A reflectance is a flat surface's at normal incidence, and the colour is that of its mirror reflection in daylight. They and ε are means over polarisations. The film is free-standing and has that mean ε, and the sunlight is AM1.5G. The sphere is far smaller than the wavelength, and a value for a range is a mean over photon energy. The dip is the lowest clear local minimum from 390 to 750 nm, and its place is only rough.", "The lowest plasmon is taken as the first energy at which ε₁ rises through zero with an ε₂ under 2, or under 5 if that zero is sharp. The strongest peak of energy loss can lie far higher. Over 8 eV ε₁ often grazes zero, so the plasmon can be many eV wide, and another zero could have counted. Its energy hasn't been tested against measurement."], "structure": {"cell": {"a": 4.251, "c": 28.135}, "sites": [["Rh", "6c", 0, 0, 0.0982], ["Au", "3a", 0, 0, 0], ["Sn", "6c", 0, 0, 0.1981], ["Sn", "6c", 0, 0, 0.3873]], "relaxed_in": "r²SCAN", "starting_structure": "a calculated one from the Alexandria database"}, "values": {"unscreened_plasma_energy_of_free_electrons_eV": 5.87, "least_unscreened_plasma_energy_over_polarisations_eV": 4.32, "polarisation_of_plasmon_and_onset": "across c", "lowest_plasmon_eV": 14.88, "interband_onset_eV": null, "reflectance_percent": {"450 nm": 55, "550 nm": 51, "633 nm": 52, "650 nm": 53}, "permittivity_at_633_nm": {"ε1": -0.7, "ε2": 16}, "dip_in_reflectance": {"wavelength_nm": 530, "reflectance_percent": 50}, "interband_ε2": {"0.5 eV": 39, "0.75 eV": 44, "1 eV": 20, "1.25 eV": 18, "1.5 eV": 17, "2 eV": 15, "3 eV": 14, "5 eV": 7.4}, "plasmonic_quality_−ε1/ε2_at_633_nm": 0.04, "colour_CIELAB": {"L*": 77, "a*": 2, "b*": -3, "C*": 4}, "sunlight_absorbed_by_an_opaque_piece_percent": 39, "daylight_through_a_10_nm_film_percent": 28, "width_of_hyperbolic_range_eV": 0.0, "absorption_of_a_small_sphere_in_water_um2_per_um3": {"400 to 700 nm": 15, "700 to 1350 nm": 6.4}, "mean_interband_ε2_from_800_to_2500_nm": 27}, "ground_state": {"method": "r²SCAN", "program": "dft", "energy_above_hull_meV_per_atom": 8, "magnetic_order": "none"}, "notes_on_the_results": {"notes": ["The free electrons' plasma energy is 5.87 eV (6.5 across c and 4.3 along c). The plasmon is given for light polarised across c, where the crystal conducts best. With the transitions between bands, the lowest plasmon lies at 14.88 eV, where that polarisation's ε₁ rises through zero and ε₂, with the free electrons' part, is 1.0.", "For light polarised across c, the ε₂ of the transitions between bands is already over 1 at 0.3 eV, the lowest energy that is looked at, so no onset is given. A clear window, in which it stays under 1 just above the plasmon, is looked for only where the plasmon lies under 5 eV.", "At 633 nm, by axis, ε is −5.8 + 18i across c and 9.5 + 12i along c. Depending on the polarisation, it reflects 59% across c and 40% along c, a contrast of 19 points.", "The absorption of a small sphere of it in water has no strong, clear peak between 0.5 and 5 eV, but rises to 68 μm² per μm³ by 5 eV. The sphere's plasmon needs ε₁ near −3.5 and a small ε₂.", "From 1.32 eV to 3.82 eV, ε₁ is negative for one polarisation and positive for another. But to count as hyperbolic it has to be larger in size than ε₂ in both, and no such range is 0.05 eV wide. Within that stretch it comes nearest at 1.60 eV, where ε is −12 + 20i across c and 6.2 + 10i along c."]}, "run_times": {"this_property": ["r²SCAN single point with independent-particle optics (7 atoms, 400 k-points, 53 empty bands): 12 min on 4 vCPUs (AMD EPYC)."]}}